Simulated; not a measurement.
{"material": "amorphous Si₀.₈Pr₀.₂O₁.₉ on GaN", "family": "amorphous insulators on GaN and silicon carbide", "design": {"channel": "GaN", "host": "Si", "guest": "Pr", "share": 0.2, "nitrogen": 0}, "what": "one cell of amorphous Si₀.₈Pr₀.₂O₁.₉", "formula": "Pr8O76Si32", "method": "Quenched from the melt with the learned potential PET-MAD, which also gave the vibrations, and relaxed with its cell in r²SCAN (our DFT code). The gap with vibrations is from one snapshot, so its difference from the gap at rest is noisy. A gap is at Γ. It passes over one filled level for every 20 anions, and up to as many empty ones that are spread over fewer than ten atoms. The optical permittivity is from r²SCAN in VASP.", "check_against_measurements": {"summary": "Barriers for holes were compared with 18 photoemission values from three groups, mostly of simple oxides on GaN. A change of insulator within one group's values was 0.63 eV off, against 1.03 eV for predicting no change, but among the metal oxides alone it was hardly better than predicting no change. Barriers for electrons failed the same check (1.6 eV off, no better than no change), and oxynitrides, the interface's own dipole and the other properties are unchecked.", "properties": {"barrier for holes": {"bar": "missed, with an error in a change of 0.63 eV, where 0.5 was allowed and predicting no change gives 1.03", "least_change_taken_as_resolved": "0.65 eV"}}, "failed": {"barrier for electrons": "an error in a change of 1.63 eV, against a bar of 0.50 and 1.60 for predicting no change"}}, "known_limit": "Against 12 measured cases on GaN and SiC, ten of this method's conduction edges were within about 0.8 eV, as often high as low. MgO's was about 3 eV too low, and that of an oxide of Al and Ti 1.5 eV too high. So a change in the barrier for electrons between insulators was no better than predicting none. Where our DFT code holds a lanthanide's 4f shell in the core, it uses pslibrary's PAW files with an added f projector. That projector was set by agreement with VASP, so a repeat in VASP isn't wholly independent.", "caveats": ["The learned potential treated Pr as La. DFT has Pr with its 4f shell in the core, so the edges leave out any 4f levels.", "By our own rule, a cell is partly crystallised if its cations' strongest Bragg peak is over half a perfect crystal's. Glassy ones have 0.15 to 0.4 of it, and some lie between.", "The hybrid's gaps of these glasses can miss those of real films by about 2 eV either way. Silica's is 9.9 eV against a measured 8.9 (Afanas'ev and Stesmans, 2000), and MgO's barriers on GaN are 2.3 eV for holes and 0.1 for electrons, against a measured 1.2 and 2.8 (Supardan and colleagues, 2019)."], "quench_ps": 13.8, "partly_crystallised": false, "density_g_cm3": 3.166, "optical_permittivity_zz": 2.524, "gap_ev": {"r2scan": 4.796, "hse06": 5.847, "dielectric_dependent_pbe0": 8.014, "dielectric_dependent_pbe0_with_vibrations": 8.008}, "cations": {"Pr": {"anions_around": 6.375, "median_bond_angstrom": 2.472}, "Si": {"anions_around": 4.0, "median_bond_angstrom": 1.623}}, "largest_force_left_ev_angstrom": 0.04, "structure_from_learned_potential": {"lattice_angstrom": [[11.943, 0.0, 0.0], [0.0, 11.943, 0.0], [0.0, 0.0, 11.943]], "sites_fractional": [["Pr", 0.6722, 0.2851, 0.7514], ["O", 0.2622, 0.974, 0.7984], ["O", 0.6972, 0.4621, 0.5999], ["O", 0.1705, 0.66, 0.7523], ["O", 0.2212, 0.6381, 0.9628], ["O", 0.0343, 0.858, 0.5147], ["Si", 0.8937, 0.3931, 0.3708], ["Pr", 0.6801, 0.8176, 0.2037], ["O", 0.9452, 0.614, 0.7509], ["Si", 0.3933, 0.8074, 0.1956], ["O", 0.0669, 0.8801, 0.7293], ["O", 0.0814, 0.4989, 0.8731], ["Si", 0.0498, 0.4034, 0.1801], ["Si", 0.381, 0.9115, 0.8114], ["O", 0.8011, 0.6831, 0.0925], ["O", 0.3446, 0.4101, 0.6339], ["O", 0.6017, 0.6253, 0.2302], ["Si", 0.0134, 0.9561, 0.0366], ["O", 0.8903, 0.2546, 0.9368], ["O", 0.6003, 0.0904, 0.6022], ["Si", 0.4636, 0.3978, 0.3519], ["Pr", 0.4883, 0.3216, 0.9938], ["O", 0.0035, 0.1706, 0.5487], ["O", 0.3872, 0.1293, 0.2922], ["Pr", 0.236, 0.1925, 0.1989], ["Si", 0.126, 0.9804, 0.8018], ["O", 0.8805, 0.264, 0.3537], ["O", 0.2816, 0.8746, 0.1537], ["O", 0.0781, 0.9457, 0.1555], ["O", 0.416, 0.4911, 0.2663], ["O", 0.7924, 0.1002, 0.4824], ["O", 0.0933, 0.5004, 0.0947], ["O", 0.4552, 0.937, 0.6981], ["O", 0.9426, 0.4528, 0.255], ["Si", 0.128, 0.1485, 0.4901], ["Si", 0.2803, 0.3553, 0.5278], ["O", 0.1852, 0.4362, 0.4773], ["O", 0.9615, 0.4208, 0.484], ["O", 0.1592, 0.911, 0.3422], ["Si", 0.0697, 0.4973, 0.5175], ["Si", 0.2781, 0.6623, 0.8394], ["O", 0.9682, 0.0853, 0.0514], ["Si", 0.5804, 0.0364, 0.9034], ["O", 0.6931, 0.3652, 0.9549], ["O", 0.2131, 0.239, 0.5536], ["O", 0.1035, 0.2369, 0.9397], ["Si", 0.1619, 0.8552, 0.2183], ["Pr", 0.2099, 0.5805, 0.3112], ["O", 0.3659, 0.3389, 0.4235], ["O", 0.5299, 0.303, 0.2813], ["Pr", 0.909, 0.1104, 0.2651], ["Si", 0.1585, 0.9011, 0.4764], ["Si", 0.8257, 0.3787, 0.9269], ["Si", 0.8406, 0.6979, 0.756], ["O", 0.5168, 0.5629, 0.6671], ["Si", 0.6459, 0.5859, 0.6354], ["O", 0.5615, 0.1684, 0.8814], ["O", 0.1095, 0.1571, 0.3581], ["Si", 0.9711, 0.876, 0.6334], ["Si", 0.5131, 0.1645, 0.2783], ["Si", 0.6615, 0.1397, 0.4896], ["O", 0.3503, 0.7777, 0.8325], ["Si", 0.4859, 0.5771, 0.1796], ["O", 0.3774, 0.8046, 0.3304], ["O", 0.0778, 0.098, 0.7627], ["O", 0.4621, 0.9641, 0.9102], ["O", 0.7644, 0.4423, 0.3827], ["O", 0.5305, 0.4998, 0.0777], ["O", 0.4775, 0.7822, 0.5203], ["O", 0.1578, 0.3806, 0.2544], ["O", 0.3883, 0.6713, 0.1596], ["O", 0.3319, 0.6256, 0.4481], ["O", 0.0088, 0.2792, 0.1337], ["O", 0.8729, 0.7865, 0.6597], ["O", 0.7784, 0.1963, 0.1359], ["O", 0.9105, 0.8682, 0.0406], ["Si", 0.4274, 0.4758, 0.7237], ["O", 0.7229, 0.6337, 0.7353], ["O", 0.0782, 0.4775, 0.6553], ["Si", 0.8841, 0.1147, 0.5868], ["Si", 0.3624, 0.7545, 0.4566], ["O", 0.6605, 0.666, 0.5294], ["O", 0.5538, 0.4539, 0.4353], ["O", 0.5957, 0.1147, 0.3766], ["O", 0.8301, 0.7487, 0.8802], ["O", 0.6574, 0.8328, 0.3865], ["O", 0.9015, 0.9906, 0.6303], ["O", 0.8379, 0.1965, 0.6818], ["O", 0.0711, 0.6115, 0.4541], ["O", 0.0069, 0.6765, 0.9903], ["O", 0.4962, 0.3815, 0.7905], ["O", 0.6491, 0.8755, 0.6035], ["O", 0.8374, 0.3926, 0.7932], ["O", 0.8763, 0.4653, 0.0149], ["Si", 0.6943, 0.0927, 0.1241], ["Si", 0.8865, 0.7375, 0.0033], ["O", 0.5665, 0.1339, 0.1571], ["O", 0.6633, 0.2758, 0.5128], ["O", 0.7506, 0.002, 0.2099], ["O", 0.2609, 0.8243, 0.5177], ["Si", 0.6725, 0.4079, 0.4773], ["O", 0.5067, 0.8587, 0.1522], ["Si", 0.0992, 0.5788, 0.9854], ["Si", 0.585, 0.9701, 0.6726], ["Si", 0.996, 0.2146, 0.0117], ["Pr", 0.0199, 0.274, 0.76], ["O", 0.1283, 0.7274, 0.2181], ["O", 0.1733, 0.0264, 0.5278], ["O", 0.6667, 0.0212, 0.0084], ["O", 0.3533, 0.5532, 0.808], ["Pr", 0.7326, 0.498, 0.135], ["O", 0.3415, 0.2758, 0.0825], ["O", 0.0933, 0.9467, 0.9312], ["Si", 0.0698, 0.5691, 0.7559], ["Si", 0.6112, 0.7909, 0.5023], ["O", 0.6466, 0.9902, 0.7917]]}, "structure_after_r2scan": {"lattice_angstrom": [[11.673, -0.384, 0.178], [-0.384, 11.924, 0.02], [0.178, 0.02, 12.233]], "sites_fractional": [["Pr", 0.662, 0.2802, 0.734], ["O", 0.2624, 0.975, 0.7962], ["O", 0.6971, 0.4736, 0.5997], ["O", 0.1698, 0.6524, 0.7491], ["O", 0.2196, 0.6301, 0.9557], ["O", 0.0505, 0.8416, 0.5201], ["Si", 0.8924, 0.3922, 0.3696], ["Pr", 0.6946, 0.8038, 0.2091], ["O", 0.9378, 0.6043, 0.7539], ["Si", 0.4108, 0.8076, 0.1913], ["O", 0.0639, 0.8821, 0.7304], ["O", 0.0712, 0.4886, 0.8685], ["Si", 0.0558, 0.396, 0.1797], ["Si", 0.3787, 0.9124, 0.8084], ["O", 0.7962, 0.6689, 0.0926], ["O", 0.3394, 0.4129, 0.6337], ["O", 0.6019, 0.6178, 0.2375], ["Si", 0.019, 0.9539, 0.0421], ["O", 0.877, 0.2391, 0.948], ["O", 0.5924, 0.1017, 0.6006], ["Si", 0.4668, 0.3973, 0.3543], ["Pr", 0.4726, 0.3395, 0.9735], ["O", 0.9979, 0.1781, 0.5577], ["O", 0.3812, 0.1349, 0.3062], ["Pr", 0.2344, 0.1884, 0.2104], ["Si", 0.1241, 0.9839, 0.8013], ["O", 0.8506, 0.2672, 0.3498], ["O", 0.2979, 0.8703, 0.155], ["O", 0.0985, 0.9476, 0.1482], ["O", 0.4101, 0.4842, 0.2744], ["O", 0.7881, 0.1015, 0.4865], ["O", 0.0984, 0.488, 0.0874], ["O", 0.4564, 0.9339, 0.6961], ["O", 0.9533, 0.449, 0.257], ["Si", 0.1167, 0.1516, 0.4898], ["Si", 0.2788, 0.358, 0.528], ["O", 0.1907, 0.442, 0.479], ["O", 0.9635, 0.405, 0.4802], ["O", 0.1656, 0.9148, 0.3366], ["Si", 0.0684, 0.4908, 0.5194], ["Si", 0.2766, 0.6577, 0.8345], ["O", 0.9681, 0.0781, 0.0617], ["Si", 0.5746, 0.0522, 0.8964], ["O", 0.6777, 0.3562, 0.987], ["O", 0.2058, 0.2415, 0.5525], ["O", 0.0934, 0.2409, 0.9366], ["Si", 0.1711, 0.8557, 0.2164], ["Pr", 0.2058, 0.582, 0.3119], ["O", 0.3691, 0.3339, 0.4303], ["O", 0.5375, 0.3076, 0.2837], ["Pr", 0.8928, 0.1145, 0.2657], ["Si", 0.1679, 0.9061, 0.4688], ["Si", 0.8107, 0.3596, 0.9428], ["Si", 0.8411, 0.6939, 0.7639], ["O", 0.5122, 0.5744, 0.6558], ["Si", 0.6486, 0.5962, 0.6367], ["O", 0.5477, 0.181, 0.8709], ["O", 0.0883, 0.1585, 0.3626], ["Si", 0.9775, 0.8709, 0.6299], ["Si", 0.5126, 0.1674, 0.2835], ["Si", 0.6608, 0.1496, 0.4888], ["O", 0.3486, 0.7776, 0.8285], ["Si", 0.4816, 0.5734, 0.1873], ["O", 0.4165, 0.8312, 0.3218], ["O", 0.0806, 0.0992, 0.7612], ["O", 0.4577, 0.9679, 0.9052], ["O", 0.7727, 0.4581, 0.3868], ["O", 0.5204, 0.5005, 0.0829], ["O", 0.4966, 0.7922, 0.5098], ["O", 0.1647, 0.3787, 0.2512], ["O", 0.3851, 0.6671, 0.1767], ["O", 0.3345, 0.65, 0.4287], ["O", 0.009, 0.2703, 0.1374], ["O", 0.8745, 0.78, 0.6656], ["O", 0.7738, 0.1994, 0.1431], ["O", 0.9177, 0.8545, 0.0543], ["Si", 0.4258, 0.4811, 0.7171], ["O", 0.7147, 0.6332, 0.7459], ["O", 0.0672, 0.4687, 0.6548], ["Si", 0.8782, 0.1067, 0.5893], ["Si", 0.3811, 0.7766, 0.4418], ["O", 0.679, 0.6831, 0.5398], ["O", 0.5569, 0.4589, 0.4361], ["O", 0.5968, 0.1228, 0.3785], ["O", 0.8385, 0.7451, 0.8856], ["O", 0.6961, 0.8408, 0.3902], ["O", 0.9085, 0.9807, 0.6081], ["O", 0.8284, 0.1768, 0.6892], ["O", 0.0686, 0.6059, 0.4586], ["O", 0.0058, 0.663, 0.9919], ["O", 0.4983, 0.391, 0.778], ["O", 0.6622, 0.8956, 0.6017], ["O", 0.8181, 0.3734, 0.8106], ["O", 0.8748, 0.4495, 0.0205], ["Si", 0.6858, 0.0932, 0.1208], ["Si", 0.8887, 0.7266, 0.0064], ["O", 0.5582, 0.1225, 0.1675], ["O", 0.6672, 0.2858, 0.5158], ["O", 0.7438, 0.9958, 0.1907], ["O", 0.2836, 0.8504, 0.5018], ["Si", 0.6757, 0.4197, 0.4794], ["O", 0.5294, 0.8407, 0.1311], ["Si", 0.0936, 0.5654, 0.9806], ["Si", 0.5874, 0.9799, 0.6701], ["Si", 0.9888, 0.2093, 0.0165], ["Pr", 0.0066, 0.2671, 0.7679], ["O", 0.1268, 0.7281, 0.2221], ["O", 0.1656, 0.0319, 0.5188], ["O", 0.6602, 0.0473, 0.9972], ["O", 0.3525, 0.5511, 0.8057], ["Pr", 0.7241, 0.482, 0.1404], ["O", 0.3395, 0.2643, 0.08], ["O", 0.0878, 0.9515, 0.929], ["Si", 0.0623, 0.5598, 0.7544], ["Si", 0.6351, 0.8048, 0.5028], ["O", 0.6454, 0.0123, 0.7857]]}, "run_times": ["r²SCAN and HSE06 on the channel's crystal in our DFT code (4 atoms): 11 s on 16 vCPUs (Intel Xeon).", "melt, quench and vibrations of the glass with PET-MAD, 6 runs (116 atoms): 1,604 to 2,336 s each on 4 vCPUs (AMD EPYC).", "r²SCAN relaxation of the glass in our DFT code, 6 runs (116 atoms): 221 to 1,203 s each on 16 vCPUs (Intel Xeon).", "levels of the glass in our DFT code, once with HSE06 and twice with dielectric-dependent PBE0, 6 runs (116 atoms): 194 to 666 s each on 16 vCPUs (AMD EPYC, Intel Xeon).", "melt and quench of the insulator on the channel with PET-MAD, 10 runs (293 atoms): 952 to 1,759 s each on 16 vCPUs (AMD EPYC, Intel Xeon).", "r²SCAN relaxation of the stack in our DFT code, 10 runs (383 atoms): 483 to 1,745 s each on 16 vCPUs (Intel Xeon)."]}